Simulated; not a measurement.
{"material": "amorphous Si₇₄B₂₆ oxynitride with 68% N", "family": "silicate glasses and oxynitrides", "design": {"base": "Si", "second": "B", "second_percent": 26, "third": null, "third_percent": 0, "fourth": null, "fourth_percent": 0, "nitrogen": 68}, "nominal_atomic_percent": {"B": 10.85, "N": 39.61, "O": 18.64, "Si": 30.89}, "method": "The learned potential PET-MAD-S 1.6 cooled 6 melts of about 98 atoms (starting temperature 4000 to 4300 K) at 110 to 120 K/ps, with its pressure corrected to DFT's, to 45% of their starting temperature, and then to 300 K in a few ps. r²SCAN+rVV10 then relaxed each glass's atoms and volume at 0 K. Springs kept the hot anions from pairing. So fast a quench leaves more disorder than a real glass has, and the composition may really crystallise or unmix. VASP then calculated the cells in r²SCAN+rVV10 at one k-point, without spin. A cell counts as relaxed if no force is over 0.15 eV/Å. A learned potential proposes how the ions follow a strain or a field, and directions in which it slides are pinned. That can leave one cell's modulus a fifth too high. The moduli are Voigt's averages, an upper bound. Neighbours are counted within 1.32 times the cation's usual distance to its three nearest anions, and their means are over the cations. The mean bond length averages each kind of bond's median. The formation energy is from the elements' crystals and molecules, whose runs had their own cutoff and k-meshes, with no correction. The electrons' responses are plain r²SCAN's. The spectrum is of independent electrons on a finer mesh, with the empty bands raised by HSE06's shift. Tauc's line is fitted where α is 30,000 to 200,000 per cm, and no gap is given where it ends well below the cells' lowest transitions. The index is at 633 nm, from ε∞ in a finite field, with that spectrum's dispersion.", "check_against_measurements": {"summary": "Against measurements on dense films and bulk glasses of oxides and oxynitrides, this method's mean error, and its root-mean-square error in a change, were: density 1% low and 5% (45 cases); Young's modulus 18% low and 21% (29 cases); index 1% high and 3% (34 cases); dielectric constant κ 3% low and 37% (76 cases); Tauc gap 13% low and 23% (31 cases, and 1 with no value). Over amorphous materials of all sorts, they were 1% high and 2% for 50 bond lengths, and 1% high and 13% for 53 coordination numbers. No formation energy or thermal conductivity was compared.", "properties": {"density": {"bar": "met", "least_change_taken_as_resolved": "12%"}, "Young's modulus": {"bar": "missed, with an error in a change of 21% (23% among films), against a bar of 11% and 64% for predicting no change", "least_change_taken_as_resolved": "26%"}, "refractive index": {"bar": "missed, with an error in a change of 4.1% among films, against a bar of 3.5% and 19% for predicting no change", "least_change_taken_as_resolved": "7%"}, "dielectric constant κ": {"bar": "missed, with an error in a change of 37% (45% among films), against a bar of 15% and 90% for predicting no change", "least_change_taken_as_resolved": "57%"}, "Tauc gap": {"bar": "missed, with an error in a change of 23%, against a bar of 9% and 39% for predicting no change", "least_change_taken_as_resolved": "26%"}, "mean bond length": {"bar": "missed, with an error in a change of 2.7% among films, against a bar of 2% and 22% for predicting no change", "least_change_taken_as_resolved": "4%"}, "mean coordination number": {"bar": "missed, with an error in a change of 13% (15% among films), against a bar of 10% and 69% for predicting no change", "least_change_taken_as_resolved": "17%"}}}, "caution": "Some of these results are doubtful; see the notes after them.", "density_g_per_cm3": {"mean": 2.699, "standard_error": 0.042, "cells": 6}, "youngs_modulus_gpa": {"mean": 176.2, "standard_error": 6.051, "cells": 6}, "refractive_index": {"mean": 1.862, "standard_error": 0.015, "cells": 4}, "static_dielectric_constant": {"mean": 6.591, "standard_error": 0.209, "cells": 4}, "tauc_gap_ev": {"mean": 4.908, "standard_error": 0.085, "cells": 4}, "mean_coordination": {"mean": 3.711, "standard_error": 0.017, "cells": 6}, "mean_bond_length_angstrom": {"mean": 1.656, "standard_error": 0.002, "cells": 6}, "formation_energy_ev_per_atom": {"mean": -1.514, "standard_error": 0.009, "cells": 6}, "reuss_lower_bound_on_youngs_modulus_gpa": 167.388, "neighbours": {"B": {"N": {"number": 2.469, "median_distance_angstrom": 1.463}, "O": {"number": 0.469, "median_distance_angstrom": 1.381}}, "N": {"B": {"number": 0.675, "median_distance_angstrom": 1.463}, "Si": {"number": 2.274, "median_distance_angstrom": 1.736}}, "O": {"B": {"number": 0.275, "median_distance_angstrom": 1.381}, "Si": {"number": 1.771, "median_distance_angstrom": 1.635}}, "Si": {"N": {"number": 2.923, "median_distance_angstrom": 1.736}, "O": {"number": 1.06, "median_distance_angstrom": 1.635}}}, "spectrum": {"note": "Near and below the gap it includes the defect states that so fast a quench leaves.", "photon_energy_ev": [3.9, 4.4, 4.9, 5.4, 5.9, 6.4, 6.9, 7.4, 7.9], "epsilon_2": [0.003, 0.011, 0.038, 0.148, 0.44, 0.852, 1.36, 1.785, 2.212]}, "notes_on_the_results": {"known_limit": "Over the 6 cells of amorphous Si₇₄B₂₆ oxynitride with 68% N, 6 of the 64 B atoms have only two neighbours. The learned potential's fast quench often leaves such atoms, so boron's coordination here, and the properties that depend on it, needn't be a real glass's.", "remarks": ["HSE06's highest filled and lowest empty levels at Γ, which may be a defect's, lie 3.53, 4.76, 4.29, 5.04 eV apart in the cells. It puts the six levels on each side of the gap 0.94 eV further apart, on average, than r²SCAN does.", "Tauc's line is fitted to the cells' mean r²SCAN spectrum of independent electrons, raised by that much, where α is 30,000 to 200,000 cm⁻¹. α first reaches 10,000 cm⁻¹ at 5.20 eV and 100,000 cm⁻¹ at 6.25 eV.", "The cells' own indices are 1.846, 1.903, 1.833, 1.866, and those cells' mean density is 2.739 g/cm³."]}, "run_times": ["melt and quench on the learned potential PET-MAD-S 1.6 (with VASP's single points, to correct its pressure), 6 runs (96 to 103 atoms): 6,808 to 9,108 s each on 4 vCPUs (AMD EPYC).", "r²SCAN+rVV10 relaxation in VASP, 6 runs (96 to 103 atoms): 149 to 1,116 s each on 16 vCPUs (AMD EPYC, Intel Xeon).", "r²SCAN response to a field in VASP, 4 runs (96 to 103 atoms): 939 to 1,184 s each on 16 vCPUs (AMD EPYC).", "r²SCAN+rVV10 force constants in VASP, 4 runs (96 to 103 atoms): 453 to 529 s each on 16 vCPUs (AMD EPYC, Intel Xeon).", "r²SCAN+rVV10 elastic constants in VASP, 6 runs (96 to 103 atoms): 431 to 1,840 s each on 16 vCPUs (AMD EPYC, Intel Xeon).", "HSE06 levels in VASP, 4 runs (96 to 103 atoms): 59 to 147 s each on 16 vCPUs (AMD EPYC, Intel Xeon).", "r²SCAN optical spectrum in VASP, 4 runs (96 to 103 atoms): 462 to 600 s each on 16 vCPUs (AMD EPYC)."]}